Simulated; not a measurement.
{"material": "amorphous B₆₉Na₂₁Al₁₀ oxide", "family": "silicate glasses and oxynitrides", "design": {"base": "B", "second": "Al", "second_percent": 10, "third": "Na", "third_percent": 21, "fourth": null, "fourth_percent": 0, "nitrogen": 0}, "nominal_atomic_percent": {"Al": 4.37, "B": 30.13, "Na": 9.17, "O": 56.33}, "method": "One cell of this glass, which learned potentials quenched from the melt and DFT then relaxed. One cell's values scatter about the glass's. Springs kept the hot anions from pairing. So fast a quench leaves more disorder than a real glass has, and the composition may really crystallise or unmix. VASP then calculated the cells in r²SCAN+rVV10 at one k-point, without spin. A cell counts as relaxed if no force is over 0.15 eV/Å. A learned potential proposes how the ions follow a strain or a field, and directions in which it slides are pinned. That can leave one cell's modulus a fifth too high. The moduli are Voigt's averages, an upper bound. Neighbours are counted within 1.32 times the cation's usual distance to its three nearest anions, and their means are over the cations. The mean bond length averages each kind of bond's median. The formation energy is from the elements' crystals and molecules, whose runs had their own cutoff and k-meshes, with no correction. The electrons' responses are plain r²SCAN's. The spectrum is of independent electrons on a finer mesh, with the empty bands raised by HSE06's shift. Tauc's line is fitted where α is 30,000 to 200,000 per cm, and no gap is given where it ends well below the cells' lowest transitions. The index is at 633 nm, from ε∞ in a finite field, with that spectrum's dispersion.", "check_against_measurements": {"summary": "Against measurements on dense films and bulk glasses of oxides and oxynitrides, this method's mean error, and its root-mean-square error in a change, were: density 1% low and 5% (45 cases); Young's modulus 18% low and 21% (29 cases); index 1% high and 3% (34 cases); dielectric constant κ 3% low and 37% (76 cases); Tauc gap 13% low and 23% (31 cases, and 1 with no value). Over amorphous materials of all sorts, they were 1% high and 2% for 50 bond lengths, and 1% high and 13% for 53 coordination numbers. No formation energy or thermal conductivity was compared.", "properties": {"density": {"bar": "met", "least_change_taken_as_resolved": "12%"}, "Young's modulus": {"bar": "missed, with an error in a change of 21% (23% among films), against a bar of 11% and 64% for predicting no change", "least_change_taken_as_resolved": "26%"}, "refractive index": {"bar": "missed, with an error in a change of 4.1% among films, against a bar of 3.5% and 19% for predicting no change", "least_change_taken_as_resolved": "7%"}, "dielectric constant κ": {"bar": "missed, with an error in a change of 37% (45% among films), against a bar of 15% and 90% for predicting no change", "least_change_taken_as_resolved": "57%"}, "Tauc gap": {"bar": "missed, with an error in a change of 23%, against a bar of 9% and 39% for predicting no change", "least_change_taken_as_resolved": "26%"}, "mean bond length": {"bar": "missed, with an error in a change of 2.7% among films, against a bar of 2% and 22% for predicting no change", "least_change_taken_as_resolved": "4%"}, "mean coordination number": {"bar": "missed, with an error in a change of 13% (15% among films), against a bar of 10% and 69% for predicting no change", "least_change_taken_as_resolved": "17%"}}}, "atoms_in_the_cell": {"Al": 4, "B": 31, "Na": 9, "O": 57}, "density_g_per_cm3": 2.265, "youngs_modulus_gpa": 46.839, "mean_coordination": 3.909, "mean_bond_length_angstrom": 1.775, "formation_energy_ev_per_atom": -2.6, "static_dielectric_constant": 5.75, "refractive_index": 1.519, "tauc_gap_ev": 7.21, "bulk_modulus_gpa": 35.549, "shear_modulus_gpa": 18.291, "electronic_dielectric_constant": 2.282, "hse06_gap_between_levels_at_gamma_ev": 6.544, "failures": [], "structure_from_the_learned_potential": {"cubic_cell_side_angstrom": 10.541, "positions_angstrom": {"Al": [[8.437, 6.533, 3.135], [9.144, 4.513, 7.751], [6.346, 2.705, 0.398], [3.889, 10.011, 6.797]], "B": [[2.74, 7.699, 7.203], [8.041, 9.059, 1.994], [9.748, 6.99, 9.154], [2.853, 1.181, 8.692], [6.117, 8.598, 7.334], [1.21, 1.182, 5.958], [4.118, 2.975, 9.629], [1.258, 3.524, 1.951], [5.658, 1.182, 2.61], [2.028, 2.312, 0.061], [5.127, 6.602, 0.403], [2.066, 4.548, 4.082], [0.489, 7.876, 0.746], [8.278, 2.28, 9.147], [6.577, 5.236, 1.516], [1.648, 3.671, 6.366], [7.544, 7.246, 0.243], [7.671, 4.783, 5.238], [8.542, 8.403, 7.394], [4.098, 5.308, 5.293], [3.456, 6.937, 9.322], [8.874, 0.49, 3.142], [0.509, 9.84, 2.226], [0.664, 5.848, 2.499], [9.266, 9.497, 5.155], [4.926, 10.012, 4.275], [5.129, 7.603, 5.174], [1.035, 9.831, 4.351], [7.493, 2.473, 3.823], [9.928, 1.896, 7.371], [3.029, 5.333, 7.447]], "Na": [[9.119, 4.701, 0.501], [3.166, 7.482, 2.799], [10.029, 3.407, 4.256], [3.554, 2.075, 4.348], [6.733, 10.073, 9.781], [1.396, 5.142, 9.735], [0.698, 9.691, 8.965], [6.033, 5.23, 8.152], [0.584, 6.732, 5.333]], "O": [[0.398, 9.266, 0.966], [2.94, 8.629, 6.268], [5.097, 8.64, 4.275], [5.317, 9.596, 7.733], [7.565, 6.221, 1.576], [5.034, 0.035, 3.032], [3.872, 7.105, 0.092], [1.737, 3.363, 3.209], [3.982, 1.95, 8.716], [8.572, 6.758, 9.982], [9.95, 5.697, 3.199], [7.304, 8.418, 8.011], [1.916, 2.332, 6.064], [7.458, 1.694, 10.036], [0.058, 9.093, 4.976], [7.975, 10.407, 2.187], [10.279, 0.29, 2.72], [5.267, 5.693, 1.423], [6.203, 6.983, 10.206], [2.672, 0.24, 7.774], [4.515, 0.194, 5.334], [1.644, 0.354, 4.957], [0.38, 7.417, 10.005], [3.482, 5.671, 8.821], [10.094, 5.739, 8.5], [1.177, 2.421, 1.095], [8.691, 10.517, 4.513], [1.209, 4.459, 5.32], [6.225, 2.01, 3.584], [5.458, 1.562, 1.341], [7.948, 4.994, 6.567], [3.026, 3.25, 10.452], [8.611, 1.95, 3.236], [7.69, 3.464, 4.774], [3.03, 7.984, 8.557], [10.111, 3.196, 7.043], [0.103, 0.906, 6.72], [2.179, 4.166, 7.525], [8.546, 8.796, 6.088], [1.879, 1.302, 9.682], [4.537, 6.467, 4.687], [4.257, 5.102, 6.642], [8.558, 8.241, 2.952], [6.997, 3.974, 1.415], [7.589, 8.578, 0.768], [2.302, 6.464, 6.87], [5.306, 3.56, 9.8], [0.75, 4.697, 1.48], [5.748, 7.646, 6.393], [7.473, 5.807, 4.377], [1.519, 9.414, 3.109], [1.796, 5.775, 3.413], [3.462, 4.394, 4.502], [8.345, 3.642, 9.068], [9.637, 8.069, 8.11], [9.062, 1.449, 8.337], [0.796, 7.107, 1.8]]}}, "structure_relaxed_by_dft": {"cubic_cell_side_angstrom": 10.462, "positions_angstrom": {"Al": [[8.377, 6.524, 3.129], [9.06, 4.464, 7.677], [6.258, 2.706, 0.4], [3.894, 9.932, 6.716]], "B": [[2.709, 7.656, 7.116], [7.976, 9.03, 1.952], [9.724, 6.916, 9.07], [2.82, 1.184, 8.584], [6.101, 8.516, 7.325], [1.245, 1.132, 5.957], [4.059, 2.992, 9.546], [1.194, 3.478, 1.945], [5.601, 1.126, 2.534], [1.96, 2.296, 0.036], [5.07, 6.592, 0.415], [2.06, 4.482, 4.065], [0.517, 7.805, 0.742], [8.195, 2.234, 9.087], [6.499, 5.227, 1.559], [1.637, 3.633, 6.359], [7.499, 7.196, 0.217], [7.566, 4.787, 5.19], [8.523, 8.374, 7.361], [4.089, 5.214, 5.272], [3.398, 6.954, 9.268], [8.826, 0.541, 3.08], [0.542, 9.797, 2.166], [0.649, 5.81, 2.519], [9.218, 9.465, 5.1], [4.967, 9.882, 4.218], [5.173, 7.485, 5.161], [1.086, 9.742, 4.302], [7.409, 2.483, 3.748], [9.823, 1.827, 7.304], [3.0, 5.294, 7.427]], "Na": [[9.007, 4.626, 0.525], [3.22, 7.376, 2.78], [9.941, 3.36, 4.324], [3.501, 1.998, 4.268], [6.529, 10.011, 9.761], [1.382, 5.07, 9.675], [0.684, 9.636, 8.919], [5.999, 5.265, 8.116], [0.55, 6.669, 5.294]], "O": [[0.434, 9.205, 0.909], [2.957, 8.553, 6.157], [5.193, 8.519, 4.256], [5.285, 9.514, 7.704], [7.519, 6.186, 1.573], [5.031, 10.411, 2.953], [3.832, 7.145, 0.112], [1.699, 3.3, 3.193], [3.945, 1.96, 8.633], [8.533, 6.698, 9.895], [9.873, 5.669, 3.263], [7.295, 8.361, 7.994], [1.92, 2.3, 6.065], [7.365, 1.673, 9.982], [0.076, 9.018, 4.893], [7.903, 10.38, 2.137], [10.225, 0.321, 2.651], [5.197, 5.729, 1.479], [6.153, 6.901, 10.107], [2.658, 0.243, 7.658], [4.555, 0.168, 5.263], [1.691, 0.332, 4.933], [0.437, 7.295, 9.94], [3.447, 5.677, 8.79], [10.042, 5.675, 8.398], [1.104, 2.393, 1.066], [8.657, 0.033, 4.456], [1.212, 4.42, 5.31], [6.165, 1.959, 3.505], [5.348, 1.529, 1.277], [7.853, 4.972, 6.523], [2.955, 3.247, 10.368], [8.557, 1.999, 3.171], [7.553, 3.481, 4.699], [2.97, 7.983, 8.475], [9.976, 3.126, 6.94], [0.116, 0.84, 6.69], [2.13, 4.134, 7.535], [8.496, 8.804, 6.064], [1.824, 1.302, 9.557], [4.553, 6.363, 4.667], [4.22, 5.025, 6.629], [8.506, 8.222, 2.913], [6.881, 3.95, 1.46], [7.524, 8.531, 0.731], [2.276, 6.412, 6.811], [5.241, 3.592, 9.731], [0.692, 4.665, 1.49], [5.735, 7.536, 6.407], [7.369, 5.832, 4.35], [1.564, 9.374, 3.045], [1.811, 5.715, 3.395], [3.457, 4.299, 4.475], [8.285, 3.6, 9.007], [9.634, 8.024, 8.05], [8.967, 1.388, 8.283], [0.765, 7.076, 1.838]]}}, "run_times": ["melt and quench on the learned potential PET-MAD-S 1.6 (with VASP's single points, to correct its pressure), 6 runs (96 to 101 atoms): 5,925 to 7,503 s each on 4 vCPUs (AMD EPYC).", "r²SCAN+rVV10 relaxation in VASP, 6 runs (96 to 101 atoms): 586 to 2,007 s each on 16 vCPUs (AMD EPYC).", "r²SCAN response to a field in VASP, 4 runs (96 to 101 atoms): 1,061 to 1,608 s each on 16 vCPUs (AMD EPYC).", "r²SCAN response to a field in VASP (again, by damped steps, as the Born charges had missed their sum rule), 2 runs (96 to 100 atoms): 815 to 2,052 s each on 16 vCPUs (AMD EPYC, Intel Xeon).", "r²SCAN+rVV10 force constants in VASP, 4 runs (96 to 101 atoms): 894 to 2,038 s each on 16 vCPUs (AMD EPYC).", "r²SCAN+rVV10 elastic constants in VASP, 5 runs (96 to 101 atoms): 1,421 to 2,288 s each on 16 vCPUs (AMD EPYC).", "HSE06 levels in VASP, 4 runs (96 to 101 atoms): 132 to 166 s each on 16 vCPUs (AMD EPYC).", "r²SCAN optical spectrum in VASP, 4 runs (96 to 101 atoms): 435 to 1,201 s each on 16 vCPUs (AMD EPYC).", "r²SCAN+rVV10 elastic constants in VASP, with no result: 1,923 s on 16 vCPUs (AMD EPYC)."]}